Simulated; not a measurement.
{"formula": "SrSnO3", "space_group": "P4/mbm", "property": "elastic stiffness", "method": {"name": "r²SCAN, from the stresses under strains of about 1% with the atoms relaxed, at 0 K", "program": "dft", "known_error": "In our tests of r²SCAN on semiconductors and insulators without moments, the bulk modulus was typically 6% from the measured one (167 crystals), and the shear modulus 4%, mostly too high (57)."}, "notes": ["The constants are the independent ones, in Voigt's notation, with x along a and y in the plane of a and b.", "The first three moduli are a polycrystal's, as Hill's means of Reuss's and Voigt's bounds, and they give the sound speeds and the Debye temperature. The hydrostatic bulk modulus is a single crystal's, in the limit of zero pressure. The minimum conductivity is Cahill's estimate of what vibrations alone would carry in the same solid fully disordered, at high temperature, and isn't the crystal's.", "An elastically stable crystal can still have unstable vibrations.", "The values leave out spin–orbit coupling.", "The remaining notes are on the crystal's structure and ground state.", "The gap of an oxide of Zn, Cd, In or tetravalent Sn in r²SCAN is often half the real one."], "structure": {"cell": {"a": 5.68, "c": 4.116}, "sites": [["Sr", "2c", 0, 0.5, 0.5], ["Sn", "2a", 0, 0, 0], ["O", "2b", 0, 0, 0.5], ["O", "4g", 0.2006, 0.7006, 0]], "relaxed_in": "r²SCAN", "starting_structure": "a calculated one from the Alexandria database"}, "values": {"bulk_modulus_GPa": 162, "shear_modulus_GPa": 94.3, "young_modulus_GPa": 237, "poisson_ratio": 0.26, "elastically_stable": true, "elastic_constants_GPa": {"C11": 265, "C12": 97.2, "C13": 108, "C33": 310, "C44": 98.2, "C66": 101}, "density_g_per_cm3": 6.36, "hydrostatic_bulk_modulus_GPa": 162, "bulk_modulus_bounds_GPa": [162, 163], "shear_modulus_bounds_GPa": [94.0, 94.5], "universal_anisotropy_index": 0.04, "bulk_over_shear_modulus": 1.72, "young_moduli_along_x_y_z_GPa": [211, 211, 246], "linear_compressibilities_along_x_y_z_per_TPa": [2.27, 2.27, 1.63], "longitudinal_sound_speed_km_per_s": 6.73, "transverse_sound_speed_km_per_s": 3.85, "mean_sound_speed_km_per_s": 4.28, "debye_temperature_K": 538, "minimum_lattice_thermal_conductivity_W_per_m_K": 1.4}, "measured": ["Measured on SrSnO3 (orthorhombic, Pnma): density 6.56 g/cm³ (powder, X-ray density)."], "ground_state": {"method": "r²SCAN", "program": "dft", "energy_above_hull_meV_per_atom": 13, "magnetic_order": "none"}, "notes_on_the_results": {"notes": ["The remaining notes are on the crystal's structure and ground state.", "The crystal lies 13 meV per atom above another structure of this formula, a measured one (COD 9014162) in space group Pnma."]}, "run_times": {"this_property": ["r²SCAN relaxation in a fixed cell for the elastic constants, 2 runs (10 atoms, 175 k-points, 3 steps): 7 to 11 s each on 16 vCPUs (AMD EPYC).", "r²SCAN relaxation in a fixed cell for the elastic constants, 3 runs (10 atoms, 175 k-points): from 7 s (1 step) to 14 s (3 steps) on 4 vCPUs (AMD EPYC), summing to 34 s.", "Together these used 7.1 vCPU-minutes."]}}